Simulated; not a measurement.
{"material": "amorphous Si₇₄Te₂₆ oxide", "nominal_atomic_percent": {"O": 66.67, "Si": 24.67, "Te": 8.67}, "how_its_cells_were_made": "The learned potential PET-MAD-S 1.6 cooled 6 melts of about 102 atoms (starting temperature 4000 to 4400 K) at 89 to 96 K/ps, with its pressure corrected to DFT's, to 45% of their starting temperature, and then to 300 K in a few ps. VASP, in r²SCAN+rVV10 without spin, then relaxed each glass's atoms and volume at 0 K. Springs kept the hot anions from pairing. So fast a quench leaves more disorder than a real glass has, and the composition may really crystallise or unmix.", "cell": "Number 3 of 6. One cell's values scatter about the glass's.", "atoms_in_the_cell": {"O": 66, "Si": 25, "Te": 8}, "structure": {"method": "A learned potential's quench, last relaxed in r²SCAN+rVV10 by our DFT code.", "cubic_cell_side_angstrom": 11.591, "positions_angstrom": {"O": [[9.84, 10.03, 2.87], [3.85, 1.38, 8.91], [7.17, 8.84, 9.71], [0.5, 10.98, 1.91], [6.69, 6.18, 4.1], [11.54, 9.84, 5.81], [1.46, 5.14, 3.03], [5.22, 8.56, 1.8], [4.24, 5.09, 3.49], [0.36, 8.83, 8.12], [5.3, 4.96, 5.87], [4.6, 1.91, 4.84], [8.72, 7.92, 3.97], [2.22, 8.53, 5.62], [6.05, 11.04, 1.14], [1.5, 5.26, 6.48], [8.69, 10.38, 5.1], [0.01, 10.49, 11.02], [9.51, 9.69, 7.5], [11.15, 1.52, 5.63], [4.5, 2.24, 1.57], [7.14, 9.82, 3.15], [2.72, 3.03, 10.87], [11.36, 11.53, 7.79], [3.46, 9.36, 3.47], [9.56, 8.95, 10.63], [3.03, 7.07, 2.3], [6.95, 10.37, 7.0], [4.13, 5.06, 8.18], [2.84, 9.2, 0.83], [3.41, 4.9, 1.06], [6.82, 4.93, 8.04], [9.55, 4.58, 9.18], [0.98, 1.29, 0.07], [10.45, 2.47, 7.99], [7.57, 8.92, 0.73], [10.12, 0.68, 0.78], [7.12, 4.5, 10.84], [0.27, 7.79, 10.46], [11.14, 8.59, 1.19], [1.97, 0.87, 4.67], [11.42, 7.26, 5.32], [4.71, 8.77, 10.59], [4.74, 9.63, 5.73], [5.38, 8.43, 7.94], [1.97, 6.7, 8.72], [2.34, 9.15, 9.73], [6.96, 8.01, 5.91], [9.37, 2.26, 10.46], [4.38, 7.24, 4.9], [7.86, 11.09, 10.86], [8.97, 0.6, 6.92], [0.19, 3.27, 10.01], [0.65, 8.9, 3.51], [8.82, 6.13, 5.86], [11.52, 2.59, 3.16], [5.49, 2.81, 7.35], [10.8, 4.55, 4.78], [7.71, 1.62, 0.82], [5.36, 10.77, 9.08], [2.73, 2.88, 6.93], [2.51, 2.83, 3.22], [9.77, 3.32, 1.29], [0.8, 3.88, 0.85], [5.71, 1.14, 10.76], [3.54, 11.18, 10.88]], "Si": [[7.82, 7.01, 4.95], [10.26, 3.12, 9.44], [5.42, 4.44, 7.37], [3.68, 8.69, 4.93], [6.46, 9.57, 1.71], [3.32, 9.58, 10.93], [3.62, 8.53, 2.09], [6.84, 0.46, 0.13], [5.15, 5.86, 4.56], [6.01, 9.1, 6.6], [10.51, 1.15, 7.05], [1.28, 8.05, 9.21], [5.64, 9.19, 9.33], [0.01, 0.1, 0.53], [11.12, 9.97, 7.37], [4.58, 0.35, 9.89], [0.69, 8.61, 5.09], [11.34, 9.63, 2.42], [2.96, 5.46, 2.54], [1.15, 2.85, 11.26], [9.25, 2.03, 0.49], [8.07, 9.48, 10.89], [8.5, 10.67, 6.65], [11.06, 8.96, 11.22], [8.61, 9.53, 3.76]], "Te": [[4.07, 1.6, 6.92], [4.34, 3.48, 0.23], [2.21, 4.8, 8.11], [11.27, 4.3, 2.33], [3.53, 1.29, 3.43], [7.86, 5.5, 9.56], [1.03, 2.58, 4.79], [10.74, 5.71, 6.17]]}}, "density": {"method": "The volume that VASP's r²SCAN+rVV10 gave after the learned potential's quench.", "known_error": "It was 4% from the measured density (root mean square) in 45 oxide glasses and dense films.", "g_per_cm3": 2.96}, "thermal_conductivity": {"method": "Calculated by the harmonic theory of Allen and Feldman, in r²SCAN+rVV10 without spin, by our plane-wave PAW DFT code. That relaxed the cell's atoms again at its volume, to 0.003 eV/Å, and found its force constants by perturbation theory, at 500 eV and Γ. They were interpolated to 4×4×4 wavevectors, with the long-ranged forces of the Born charges. A mode's diffusivity sums its couplings to the others by the heat flux, and we gave that sum's delta function a Gaussian's standard deviation of 1.4 meV, which is four spacings of the lower half of the modes. The modes have Bose–Einstein statistics, and the structure is frozen at every temperature. Anharmonicity, the long free paths of sound waves, any electrons' heat and a film's interfaces are left out.", "known_error": "It usually reads low, and it failed its check on films. For about 55 bulk oxide glasses at room temperature, it gave a median 0.8 of the measured value, and 0.65 to 1.1 for eight in ten. About a quarter of those were measured as diffusivities, which we multiplied by our own heat capacities. For 19 oxide and nitride films the median was 0.8 too, but that range was 0.5 to 1.6, and it predicted the changes between one laboratory's films no better than assuming none. In–Zn and In–Ga–Zn oxides read 0.45 to 0.75, and no oxide of Hf or Zr could be checked. Other temperatures are nearly unchecked, and the cold values can be much lower still, as Si₃N₄'s was at 100 K.", "at_300_k_w_per_m_k": 0.601, "along_x_y_and_z_at_300_k_w_per_m_k": [0.695, 0.41, 0.698], "by_temperature_w_per_m_k": {"100 K": 0.332, "150 K": 0.437, "200 K": 0.509, "250 K": 0.561, "300 K": 0.601, "400 K": 0.658, "500 K": 0.696, "600 K": 0.721}}, "dielectric_response": {"method": "Perturbation theory in r²SCAN+rVV10 by our DFT code, on a shifted 2×2×2 mesh, with the ions' part from the harmonic modes at Γ. One soft mode can dominate that part in a cell.", "known_error": "These weren't themselves checked against measurements. In 356 oxide cells both constants were a median 2% above those of a method in VASP, whose static constant erred by about 25% against measured oxides. That one was 1.6 to 1.8 times too high for five of nine films with much La or Zr, and only 0.4 to 0.6 of the four highest measured constants, those of Nb₂O₅, SrTa₂O₆, LaLuO₃ and a bismuth borate.", "electronic_dielectric_constant": 2.52, "static_dielectric_constant": 5.44, "mean_born_charges_e": {"O": -1.69, "Si": 3.33, "Te": 3.51}}, "run_times": ["r²SCAN+rVV10 relaxation, perturbation theory with a field and Allen–Feldman sums in our DFT code (99 atoms): 544 s on 16 vCPUs (AMD EPYC)."]}